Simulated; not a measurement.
{"title": "A matched pair for the selective deposition of Mo: MoCl₅, with SiMe₂(C₂H₄CF₃)(NMe₂) as the inhibitor, on Mo(110) and on SiO₂", "precursor": "MoCl₅ [molybdenum pentachloride]", "inhibitor": "SiMe₂(C₂H₄CF₃)(NMe₂) [(dimethylamino)dimethyl(3,3,3-trifluoropropyl)silane]", "series": ["Selective deposition: MoCl₅ [molybdenum pentachloride], after each inhibitor, on two surfaces. The first is bare Mo(110), and the second is amorphous SiO₂ with 4.1 OH per nm²"], "method": "Plane-wave PAW DFT, on periodic slabs. Learned potentials quenched any glass and proposed the poses and paths, and r²SCAN+rVV10 refined the lowest, so it gives the structures, bond lengths and charges. The other functionals' energies are single points on those structures, with hybrids only where the slab has a gap. A lower pose or path may exist, and only a few sorts of first reaction were searched. On a layer those were up to three sorts at what is left of the surface, and one attack on the inhibitor.", "known_errors": "Such calculations failed our test of whether they predict a measured selectivity. A kinetic rule, which we fixed beforehand, turned their energies into a call of growth on one surface, on the other, or with no selectivity. It was right for 22 of 50 published cases (44%), where always saying “no selectivity” is right for 25. Of the 25 selective cases it got 6 and had 3 backwards, and it called 9 of the other 25 selective. Where all the functionals agreed it was right for 19 of 38. On 24 further cases it got 11, as does that same guess. This tests the slabs, the energies and that rule together, and says nothing of any one energy's accuracy. The simpler comparisons of rates that are given here weren't tested themselves, and neither they nor the methods' agreement should be read as a forecast of whether or where a film grows. Each surface is one small, ideal patch, which is taken to stay as it is. A rate is that of the most reactive site that was found, however scarce, so a face with few such sites can seem as reactive as one with many. Steps, grain boundaries, dirt, later reactions, the precursor's decomposition in the gas and the growth of nuclei are left out, so a ratio of first steps' rates isn't a film's selectivity. This method's transition states missed our check against measurements: r²SCAN+rVV10 put 18 of 19, mostly of small molecules on silicon and metals, lower against the gas than experiments do, and was off by 0.38 eV on average (76% of their mean size, or 3.7 decades in a rate at 250 °C), and rev-vdW-DF2 by 0.30 eV (59%). A second check judged r²SCAN+rVV10's mean errors by pass marks that we fixed beforehand. Its measurements are mostly of small molecules, and its desorptions mostly of weakly bound ones, near 200 K. The 55 free-energy barriers to desorption from metals were 22% off, mostly too high, which passes, but is no better than guessing one value for all (rev-vdW-DF2 was 30% off, mostly too low, and misses). Without Au and Ag r²SCAN+rVV10's error is 32%, which would miss. The 31 on bare oxides and graphite were 18% off, which passes (rev-vdW-DF2 was 29% off, and misses). The 20 prefactors of desorption were 1.5 decades off, mostly too high, which only just passes, but is no better than guessing one value for all. The 16 free-energy barriers to a first reaction on metals were 26% off, mostly too low, which misses (rev-vdW-DF2 was 26% off, mostly too low, and misses). The 14 free-energy barriers to a layer's decomposition on metals were 51% off, mostly too high, which misses, and is no better than guessing one value for all (rev-vdW-DF2 was 50% off, and misses). The worst was four times too high, in a perfect layer that left its fragments no free site, and 3 more layers gave no value. The 10 chances that a precursor reacts at a collision were 4.2 decades off, too high in 8, which misses, and is no better than guessing one value for all (rev-vdW-DF2 was 4.0 decades off, too high in 8, and misses). About half of those references are our estimates from the dose that saturates a face, whereas the calculation is for its best site. The 12 chances that H₂ or CH₄ reacts at a collision with a metal were 1.6 decades off, too high in 12, which passes (rev-vdW-DF2 was 1.0 decades off, too high in 10, and passes). The 43 full layers' densities were 27% off, which misses. On metals the outcome was right for 42 of 43 molecules that react on heating, and 18 of 27 that leave whole, which misses. Another 5 of its slowest cases hadn't ended. No rate was checked for a precursor of Mo, Ru or Hf, on a native oxide, or for any precursor on a layer. The SiO₂ slab isn't in its lowest form. The values here count from the slab as it was prepared, unless they say otherwise.", "definitions": "Energies are electronic ones, in eV, with no zero-point term. A binding energy, a top and a reaction energy count from the surface and the molecule apart, and are negative where they lie lower. A reaction's top is its highest saddle, or what stands in for one, and its products may lie higher still. Its barrier is that top above the whole molecule's bound state, as it's given. No barrier was searched between that state and the gas or a path's start, so the desorption barrier is taken as the binding's size. A reaction's values are those of the site where its path was followed, and its product may lie lower at another. A table of the fastest reaction's rates takes each method's own fastest at each temperature. But on a layer each reaction's way in from the gas was followed too, and gives the top where it's the harder step. A layer's loss counts from the intact layer, with any co-reactant apart. It's that of one of the better-held molecules, so a weaker one may go sooner, and the last ones later. A method that has no value for it is given r²SCAN+rVV10's in the fates. Those and the uptakes are a freshly dosed layer's, before any co-reactant. A star marks what is bound to the surface, and ·H a molecule or ligand that has taken up a hydrogen.", "rates": {"about": "Rates are by transition-state theory, from each named method's energies on r²SCAN+rVV10's structures, with a value for each temperature. The spread is the range of the methods' logarithms. rev-vdW-DF2 and optB88-vdW are close kin, so their agreement shows little. Gases are ideal, with their translation, rigid rotation, symmetry number and spin. Calculated vibrations are r²SCAN+rVV10's harmonic ones, of the whole molecule and of the surface's light atoms that it engages. A small imaginary one counts as real, and any under 50 cm⁻¹ is raised to that. Vibrations from the clean face are r²SCAN+rVV10's harmonic ones for the same sort of state without the inhibitor, so they leave out any entropy that crowding takes. Estimated vibrations come from a rule of ours, which turns a gas's rigid motions into soft vibrations and is fitted to calculated ones, so their prefactors are only typical ones. On 919 calculated states, most of them outside that fit, it misses the free energy's thermal part by 12% on average (about 13-fold in a rate at 280 °C), and by far more with bulky ligands, so it's shifted to match a like calculated state where there is one. Every site is taken to cover 0.2 nm², to match the calculated one, to ignore its neighbours and to trap each molecule that strikes it while it's empty. Desorption follows from that by detailed balance. “At once” marks a constant over kT/h, about 10¹³ s⁻¹, where this theory fails and no spread is given. A reaction's rate is how fast an unreacted site is converted for good, if that were its only reaction. A product can fall back until its by-product leaves, or until a further step uses it up, which is assumed to take a second. Only the time that a site spends unreacted is counted, so a rate can exceed that step's. A reaction with no barrier, whose product lies below the bound molecule, is taken straight from the gas, with no wait as that molecule, so its rate is an upper limit. A layer's group that leaves as a molecule counts as lost only once it's in the gas. An H atom that splits off an arriving molecule on a metal is assumed not to return. The rate includes the wait for a molecule, so it can't exceed the collisions, and methods that all reach that limit may still differ on the barrier. Tunnelling, other conformers and a weakly bound molecule's free gliding are left out, so the spread isn't the whole error. These are single steps on an ideal face, and not rates of growth.", "celsius": [250, 400, 550], "pressures_Pa": {"precursor": 10, "inhibitor": 100}}, "surfaces": {"Mo(110)": {"is": "bare Mo(110)", "work_function_eV": {"r²SCAN+rVV10": 4.74}}, "SiO₂": {"is": "amorphous SiO₂ with 4.1 OH per nm²", "note": "This is one patch of 1.5 nm² of one glass, whose sites differ from each other and from other patches'. It has strained small rings, and hollows about 5 Å deep.", "slab's_band_edges_from_the_vacuum_eV": {"r²SCAN+rVV10": {"highest_filled": -8.15, "lowest_empty": -1.93}, "HSE06-D3(BJ)": {"highest_filled": -9.09, "lowest_empty": -1.75}}}}, "precursor_on_the_clean_surfaces": {"Mo(110)": {"cell": "1.12 nm², 64 atoms before the gas, 3×3 k-points and 510 eV", "doubts": ["Some of these results are doubtful; see the notes after them."], "whole_molecule": {"held_by": "4 bonds between its Mo and the face's Mo and 8 bonds between its Cl and the face's Mo", "shortest_distances_Å": {"its Mo to the face's Mo": 2.58, "its Cl to the face's Mo": 2.41}, "its_most_stretched_bond": "Mo–Cl, by 16%", "bader_charge_of_the_bound_molecule_e": -1.8, "binding_energy_eV": {"r²SCAN+rVV10": -6.78, "rev-vdW-DF2": -6.31, "optB88-vdW": -6.23, "spread": "0.55 eV (8%)"}, "vibrations": "calculated", "desorption": {"log10_prefactor_per_second_at_400_C": 17.4, "log10_rate_constant_per_second": {"r²SCAN+rVV10": [-46.6, -32.3, -23.3], "rev-vdW-DF2": [-42.0, -28.8, -20.4], "optB88-vdW": [-41.3, -28.2, -19.9], "spread": [5.3, 4.1, 3.4]}}}, "fastest_reaction_by_r²SCAN+rVV10_at_400_C": {"equation": "MoCl₅ → MoCl₄* + Cl*", "doubts": ["Some of these results are doubtful; see the notes after them."], "sort": "scission of its Mo–Cl bond", "bader_charge_of_the_gas's_atoms_at_its_end_e": -2.19, "reaction_energy_eV": {"r²SCAN+rVV10": -7.56, "rev-vdW-DF2": -6.98, "optB88-vdW": -6.85, "spread": "0.71 eV (9%)"}, "vibrations": "calculated", "notes_on_the_results": {"doubts": ["No barrier was found on the path to its product, so its rate is an upper limit."]}}, "notes_on_the_results": {"doubts": ["The search for poses also met a reacted state (MoCl₅ → MoCl₃* + Cl* + Cl*) at about -7.7 eV in r²SCAN+rVV10, below the bound molecule and every product on the surface that is given. No path to it is given, so the molecule may be held more firmly than these values and rates suggest."]}}, "SiO₂": {"cell": "1.45 nm², 101 atoms before the gas, 1×1 k-points and 540 eV", "whole_molecule": {"held_by": "1 bond between its Mo and the face's O and 1 hydrogen bond between its Cl and the face's H", "shortest_distances_Å": {"its Mo to the face's O": 2.28, "its Cl to the face's H": 2.11}, "bader_charge_of_the_bound_molecule_e": -0.04, "binding_energy_eV": {"r²SCAN+rVV10": -1.08, "rev-vdW-DF2": -0.9, "optB88-vdW": -1.18, "HSE06-D3(BJ)": -1.15, "spread": "0.28 eV (26%)"}, "vibrations": "calculated", "desorption": {"log10_prefactor_per_second_at_400_C": 17.6, "log10_rate_constant_per_second": {"r²SCAN+rVV10": [8.3, 10.4, 11.7], "rev-vdW-DF2": [10.0, 11.7, 12.8], "optB88-vdW": [7.4, 9.7, 11.1], "HSE06-D3(BJ)": [7.6, 9.9, 11.3], "spread": [2.6, 2.0, 1.7]}}}, "fastest_reaction_by_r²SCAN+rVV10_at_400_C": {"equation": "O–H* + MoCl₅ → O–MoCl₄* + HCl", "doubts": ["Some of these results are doubtful; see the notes after them."], "sort": "exchange of its Cl with the face's O–H", "lengths_at_its_top_Å": {"O–H, parting": 1.83, "H–Cl, forming": 1.31, "Mo–O, forming": 1.96}, "reaction_energy_with_the_by_product_in_the_gas_eV": {"r²SCAN+rVV10": -0.2, "rev-vdW-DF2": -0.15, "optB88-vdW": -0.4, "HSE06-D3(BJ)": -0.35, "spread": "0.25 eV (125%)"}, "the_same_with_the_product_settled_to_a_lower_form_which_the_rates_do_not_use_eV": {"r²SCAN+rVV10": -0.67, "rev-vdW-DF2": -0.5, "optB88-vdW": -0.65, "HSE06-D3(BJ)": -0.72, "spread": "0.22 eV (33%)"}, "desorption_barrier_of_the_by_product_eV": {"r²SCAN+rVV10": 0.34, "rev-vdW-DF2": 0.31, "optB88-vdW": 0.4, "HSE06-D3(BJ)": 0.37, "spread": "0.09 eV (26%)"}, "vibrations": "calculated", "log10_prefactor_per_second_at_400_C": 13.3, "notes_on_the_results": {"doubts": ["Another proposed path, which might be lower, came to nothing in DFT."]}}, "other_reactions": [{"equation": "MoCl₅ → MoCl₄* + Cl*", "no_result": "DFT followed it, but its top, its product or its rate was unsound, so its values are left out. As calculated it wasn't clearly faster than those that are given, though it might be."}]}}, "inhibitor_on_the_clean_surfaces": {"Mo(110)": {"cell": "1.12 nm², 64 atoms before the gas, 3×3 k-points and 570 eV", "whole_molecule": {"held_by": "1 bond between its N and the face's Mo", "shortest_distances_Å": {"its N to the face's Mo": 2.45}, "its_most_stretched_bond": "Si–N, by 5%", "bader_charge_of_the_bound_molecule_e": -0.18, "binding_energy_eV": {"r²SCAN+rVV10": -1.48, "rev-vdW-DF2": -1.21, "optB88-vdW": -1.33, "spread": "0.27 eV (18%)"}, "vibrations": "calculated", "desorption": {"log10_prefactor_per_second_at_400_C": 19.5, "log10_rate_constant_per_second": {"r²SCAN+rVV10": [5.9, 8.9, 10.9], "rev-vdW-DF2": [8.5, 11.0, 12.5], "optB88-vdW": [7.3, 10.1, 11.8], "spread": [2.6, 2.1, 1.6]}}}, "fastest_reaction_by_r²SCAN+rVV10_at_400_C": {"equation": "SiMe₂(C₂H₄CF₃)(NMe₂) → C₇H₁₅F₃NSi* + H*, by C–H scission", "doubts": ["Some of these results are doubtful; see the notes after them."], "sort": "scission of one of its C–H bonds", "lengths_at_its_top_Å": {"C–H, parting": 1.48}, "bader_charge_of_the_gas's_atoms_at_its_end_e": -1.12, "reaction_energy_eV": {"r²SCAN+rVV10": -2.33, "rev-vdW-DF2": -2.0, "optB88-vdW": -2.01, "spread": "0.33 eV (14%)"}, "vibrations": "calculated", "log10_prefactor_per_second_at_400_C": 12.5, "notes_on_the_results": {"doubts": ["By r²SCAN+rVV10 at 400 °C its H could return within a second, so its rate holds only if that H is carried off."]}}, "other_reactions": [{"equation": "SiMe₂(C₂H₄CF₃)(NMe₂) → SiMe₂(C₂H₄CF₃)* + NMe₂*", "doubts": ["Some of these results are doubtful; see the notes after them."], "r²SCAN+rVV10": {"reaction_energy_eV": -2.57}, "notes_on_the_results": {"doubts": ["No path was found.", "On its path the molecule comes near its periodic image, so the values include that contact."]}}]}, "SiO₂": {"cell": "1.45 nm², 101 atoms before the gas, 1×1 k-points and 570 eV", "whole_molecule": {"held_by": "1 hydrogen bond between its N and the face's H", "shortest_distances_Å": {"its N to the face's H": 1.52}, "its_most_stretched_bond": "Si–N, by 3%", "bader_charge_of_the_bound_molecule_e": 0.12, "binding_energy_eV": {"r²SCAN+rVV10": -1.16, "rev-vdW-DF2": -1.11, "optB88-vdW": -1.39, "HSE06-D3(BJ)": -1.23, "ωB97M-V": -1.12, "spread": "0.28 eV (24%)"}, "vibrations": "calculated", "desorption": {"log10_prefactor_per_second_at_400_C": 19.3, "log10_rate_constant_per_second": {"r²SCAN+rVV10": [9.1, 11.4, 12.8], "rev-vdW-DF2": [9.6, 11.7, 13.1], "optB88-vdW": [6.9, 9.6, 11.4], "HSE06-D3(BJ)": [8.4, 10.9, 12.4], "ωB97M-V": [9.5, 11.7, 13.1], "spread": [2.7, 2.1, 1.7]}}}, "fastest_reaction_by_r²SCAN+rVV10_at_400_C": {"equation": "O–H* + SiMe₂(C₂H₄CF₃)(NMe₂) → O–SiMe₂(C₂H₄CF₃)* + HNMe₂", "doubts": ["Some of these results are doubtful; see the notes after them."], "sort": "exchange of its NMe₂ with the face's O–H", "lengths_at_its_top_Å": {"O–H, parting": 2.17, "H–N, forming": 1.02, "Si–O, forming": 1.88}, "reaction_energy_with_the_by_product_in_the_gas_eV": {"r²SCAN+rVV10": -1.16, "rev-vdW-DF2": -1.03, "optB88-vdW": -1.25, "HSE06-D3(BJ)": -1.15, "ωB97M-V": -1.16, "spread": "0.22 eV (19%)"}, "desorption_barrier_of_the_by_product_eV": {"r²SCAN+rVV10": 0.45, "rev-vdW-DF2": 0.43, "optB88-vdW": 0.58, "HSE06-D3(BJ)": 0.48, "ωB97M-V": 0.48, "spread": "0.15 eV (33%)"}, "vibrations": "calculated", "log10_prefactor_per_second_at_400_C": 11.7, "notes_on_the_results": {"doubts": ["Its saddle is very loose, or another motion's."]}}}}, "inhibitor_layers": {"Mo(110)": {"form": "a layer of SiC₇H₁₅NF₃ from SiMe₂(C₂H₄CF₃)(NMe₂), held by C–Mo and N–Mo bonds (SiMe₂(C₂H₄CF₃)(NMe₂) → SiC₇H₁₅NF₃* + ½ H₂)", "molecules_in_the_cell": 3, "molecules_per_nm2": 2.0, "height_Å": 6.6, "bonds_to_the_face": {"C–Mo": {"for_each_molecule": 2.3, "mean_Å": 2.36}, "N–Mo": {"for_each_molecule": 1.0, "mean_Å": 2.44}}, "share_of_the_face_hidden_from_above": 0.94, "widest_opening_from_above_Å": 1.2, "widest_opening_with_one_missing_Å": 4.6, "energy_of_adding_the_first_eV": {"r²SCAN+rVV10": -1.74, "rev-vdW-DF2": -1.51, "optB88-vdW": -1.52, "spread": "0.23 eV (13%)"}, "loss_by_heat": {"equation": "C₇H₁₅F₃NSi* → CH₂* + C₆H₁₃F₃NSi*", "doubts": ["Only the scission of one of each molecule's Si–C bonds was searched. Its other bonds may part far sooner.", "Some of these results are doubtful; see the notes after them."], "reaction_energy_eV": {"r²SCAN+rVV10": -0.35, "rev-vdW-DF2": -0.25, "optB88-vdW": -0.12, "spread": "0.23 eV (66%)"}, "vibrations": "calculated and estimated", "log10_rate_of_crossing_its_top_per_molecule_per_second": {"r²SCAN+rVV10": [10.0, 10.7, 11.1], "rev-vdW-DF2": [10.2, 10.8, 11.2], "optB88-vdW": [9.4, 10.2, 10.7], "spread": [0.8, 0.6, 0.5]}, "notes_on_the_results": {"doubts": ["By r²SCAN+rVV10 at 400 °C its product mostly falls back, so its rate of crossing is an upper limit on its decomposing by this path.", "In C₇H₁₅F₃NSi* → CH₂* + C₆H₁₃F₃NSi* nothing was followed to the gas. Its products lie where the path ended, which may be far above their lowest places. So the molecule may decompose nearly as fast as it crosses that top."]}}}, "SiO₂": {"form": "a layer of SiC₅H₁₀F₃ from SiMe₂(C₂H₄CF₃)(NMe₂), held by Si–O bonds, in place of some of the face's H (SiMe₂(C₂H₄CF₃)(NMe₂) + H* → SiC₅H₁₀F₃* + C₂H₇N)", "molecules_in_the_cell": 3, "molecules_per_nm2": 2.1, "height_Å": 4.1, "bonds_to_the_face": {"Si–O": {"for_each_molecule": 1.0, "mean_Å": 1.67}}, "share_of_the_face_hidden_from_above": 0.83, "widest_opening_from_above_Å": 3.3, "widest_opening_with_one_missing_Å": 5.6, "face's_protons_left_in_the_cell": {"O–H": 3}, "energy_of_adding_the_first_eV": {"r²SCAN+rVV10": -1.22, "rev-vdW-DF2": -1.13, "optB88-vdW": -1.36, "HSE06-D3(BJ)": -1.28, "ωB97M-V": -1.24, "spread": "0.23 eV (19%)"}, "loss_by_heat": {"equation": "C₅H₁₀F₃OSi* + H* → C₅H₁₁F₃OSi", "reaction_energy_with_the_by_product_in_the_gas_eV": {"r²SCAN+rVV10": 2.99, "rev-vdW-DF2": 2.67, "optB88-vdW": 3.17, "HSE06-D3(BJ)": 2.9, "ωB97M-V": 3.04, "spread": "0.50 eV (17%)"}, "vibrations": "calculated", "log10_rate_per_molecule_per_second": {"r²SCAN+rVV10": [-8.3, -2.2, 1.5], "rev-vdW-DF2": [-5.3, 0.1, 3.1], "optB88-vdW": [-10.0, -3.5, 0.6], "HSE06-D3(BJ)": [-7.5, -1.6, 2.0], "ωB97M-V": [-8.8, -2.6, 1.3], "spread": [4.7, 3.6, 2.5]}, "notes_on_the_results": {"doubts": ["Its energy rises all the way to its products, with no transition state."]}}}}, "precursor_on_a_full_layer": {"Mo(110)": {"note": "These take the layer as given, though r²SCAN+rVV10 doesn't show it to stay at 250 or 400 or 550 °C.", "cell": "1.54 nm², with 169 atoms in the slab and its layer, 2×2 k-points and a cutoff of 570 eV", "doubts": ["Some of these results are doubtful; see the notes after them."], "whole_molecule": {"held_by": "the charge that it has traded with the surface, with no bond or hydrogen bond, going by distances", "shortest_distances_Å": {"its Cl to an inhibitor's H": 2.56}, "height_of_its_Mo_above_the_undisturbed_layer's_highest_heavy_atom_Å": -0.5, "bader_charge_of_the_bound_molecule_e": -0.87, "binding_energy_eV": {"r²SCAN+rVV10": -2.24, "rev-vdW-DF2": -1.67, "optB88-vdW": -2.0, "spread": "0.57 eV (25%)"}, "vibrations": "estimated", "desorption": {"log10_prefactor_per_second_at_400_C": 16.8, "log10_rate_constant_per_second": {"r²SCAN+rVV10": [-3.4, 1.1, 4.0], "rev-vdW-DF2": [2.1, 5.4, 7.5], "optB88-vdW": [-1.1, 3.0, 5.5], "spread": [5.5, 4.3, 3.5]}}}, "other_reactions": [{"doubts": ["Some of these results are doubtful; see the notes after them."], "r²SCAN+rVV10": {"reaction_energy_eV": -5.72}, "notes_on_the_results": {"doubts": ["Its top is a constrained structure, and no saddle.", "Its top is a structure with the whole precursor held where its way in between the inhibitors was hardest in the learned potential. That top, and so the barrier, are those of getting in between the inhibitors, and not of the change in bonds.", "Other bonds changed too, or an inhibitor was pushed up, and the energies include that."]}}], "notes_on_the_results": {"doubts": ["The bound precursor is partly or wholly an ion, with no bond to the face or the layer. Such ions repel, so this binding holds only for about one to a cell, and doesn't show that they would fill the sites. No hybrid checked that transfer of charge, which semilocal functionals tend to overstate."]}}, "SiO₂": {"note": "These take the layer as given, though r²SCAN+rVV10 doesn't show it to stay at 550 °C.", "cell": "1.45 nm², with 155 atoms in the slab and its layer, 1×1 k-points and a cutoff of 570 eV", "not_searched": ["The clean face's reaction MoCl₅ → MoCl₄* + Cl* wasn't searched here."], "whole_molecule": {"held_by": "no bond or hydrogen bond, going by distances", "shortest_distances_Å": {"its Cl to an inhibitor's H": 2.8}, "height_of_its_Mo_above_the_undisturbed_layer's_highest_heavy_atom_Å": -0.9, "bader_charge_of_the_bound_molecule_e": 0.03, "binding_energy_eV": {"r²SCAN+rVV10": -0.63, "rev-vdW-DF2": -0.5, "optB88-vdW": -0.81, "HSE06-D3(BJ)": -0.69, "spread": "0.31 eV (49%)"}, "vibrations": "estimated", "desorption": {"log10_prefactor_per_second_at_400_C": 16.5, "log10_rate_constant_per_second": {"r²SCAN+rVV10": [11.9, 12.9, "at once"], "rev-vdW-DF2": ["at once", "at once", "at once"], "optB88-vdW": [10.1, 11.6, 12.5], "HSE06-D3(BJ)": [11.3, 12.5, 13.2]}}}, "fastest_reaction_by_r²SCAN+rVV10_at_400_C": {"equation": "O–H* + MoCl₅ → O–MoCl₄* + HCl", "doubts": ["Some of these results are doubtful; see the notes after them."], "sort": "exchange of its Cl with the face's O–H", "lengths_at_its_top_Å": {"O–H, parting": 1.38, "H–Cl, forming": 1.44, "Mo–O, forming": 1.93}, "reaction_energy_with_the_by_product_in_the_gas_eV": {"r²SCAN+rVV10": 0.35, "rev-vdW-DF2": 0.47, "optB88-vdW": 0.17, "HSE06-D3(BJ)": 0.26, "spread": "0.30 eV (86%)"}, "desorption_barrier_of_the_by_product_eV": "The products lie under 0.1 eV higher apart than where the path ended, which may be a strained state.", "vibrations": "from the clean face and estimated", "log10_prefactor_per_second_at_400_C": 12.2, "notes_on_the_results": {"doubts": ["Its saddle is so flat that the precursor's and the reacting atoms' vibrations show no unstable mode, so it may be only a shoulder."]}}, "other_reactions": [{"equation": "O–[C₅H₁₀F₃Si]* + MoCl₅ → O–MoCl₄* + [C₅H₁₀F₃Si]Cl, where the inhibitor's group is in square brackets", "r²SCAN+rVV10": {"reaction_energy_with_the_by_product_in_the_gas_eV": 0.36}}]}}, "precursor_on_a_layer_with_one_molecule_missing": {"Mo(110)": {"note": "These take the layer as given, though r²SCAN+rVV10 doesn't show it to stay at 250 or 400 or 550 °C.", "cell": "1.54 nm², with 142 atoms in the slab and its layer, 2×2 k-points and a cutoff of 570 eV", "not_searched": ["No further reaction was searched, since in the learned potential the precursor reacts freely with the face itself."], "whole_molecule": {"held_by": "bonding of its Mo to the face's Mo and bonding of its Cl to the face's Mo", "shortest_distances_Å": {"its Cl to the face's Mo": 2.45, "its Mo to the face's Mo": 2.58}, "height_of_its_Mo_above_the_undisturbed_layer's_highest_heavy_atom_Å": -3.9, "bader_charge_of_the_bound_molecule_e": -1.99, "binding_energy_eV": {"r²SCAN+rVV10": -6.88, "rev-vdW-DF2": -6.33, "optB88-vdW": -6.33, "spread": "0.55 eV (8%)"}, "vibrations": "estimated", "desorption": {"log10_prefactor_per_second_at_400_C": 18.1, "log10_rate_constant_per_second": {"r²SCAN+rVV10": [-46.9, -32.4, -23.2], "rev-vdW-DF2": [-41.7, -28.3, -19.9], "optB88-vdW": [-41.6, -28.3, -19.9], "spread": [5.3, 4.1, 3.3]}}}, "fastest_reaction_by_r²SCAN+rVV10_at_400_C": {"equation": "MoCl₅ → MoCl₄* + Cl*, where the product has changes beyond this equation (1 more Cl parted from the Mo)", "doubts": ["Some of these results are doubtful; see the notes after them."], "sort": "scission of its Mo–Cl bond", "reaction_energy_eV": {"r²SCAN+rVV10": -7.72, "rev-vdW-DF2": -7.12, "optB88-vdW": -7.06, "spread": "0.66 eV (9%)"}, "vibrations": "from the clean face and estimated", "notes_on_the_results": {"doubts": ["No barrier was found on the path to its product, so its rate is an upper limit.", "That nothing hinders its way from the gas is the learned potential's finding alone.", "Other bonds changed too, or an inhibitor was pushed up, and the energies include that."]}}, "other_reactions": [{"equation": "MoCl₅ → its products* (Mo–Cl parted)", "doubts": ["Some of these results are doubtful; see the notes after them."], "r²SCAN+rVV10": {"reaction_energy_eV": -7.45}, "notes_on_the_results": {"doubts": ["No barrier was found.", "That nothing hinders its way from the gas is the learned potential's finding alone."]}}]}, "SiO₂": {"note": "These take the layer as given, though r²SCAN+rVV10 doesn't show it to stay at 550 °C.", "cell": "1.45 nm², with 137 atoms in the slab and its layer, 1×1 k-points and a cutoff of 570 eV", "not_searched": ["The clean face's reaction MoCl₅ → MoCl₄* + Cl* wasn't searched here."], "whole_molecule": {"held_by": "bonding of its Mo to the face's O and hydrogen bonding of its Cl to the face's H", "shortest_distances_Å": {"its Cl to the face's H": 2.58, "its Mo to the face's O": 2.44}, "height_of_its_Mo_above_the_undisturbed_layer's_highest_heavy_atom_Å": -2.8, "bader_charge_of_the_bound_molecule_e": -0.04, "binding_energy_eV": {"r²SCAN+rVV10": -0.89, "rev-vdW-DF2": -0.71, "optB88-vdW": -1.04, "HSE06-D3(BJ)": -0.96, "spread": "0.33 eV (37%)"}, "vibrations": "estimated", "desorption": {"log10_prefactor_per_second_at_400_C": 17.8, "log10_rate_constant_per_second": {"r²SCAN+rVV10": [9.2, 11.2, 12.4], "rev-vdW-DF2": [11.0, 12.5, "at once"], "optB88-vdW": [7.8, 10.0, 11.4], "HSE06-D3(BJ)": [8.5, 10.6, 11.9], "spread": [3.2, 2.5, null]}}}, "fastest_reaction_by_r²SCAN+rVV10_at_400_C": {"equation": "O–H* + MoCl₅ → O–MoCl₄* + HCl", "sort": "exchange of its Cl with the face's O–H", "lengths_at_its_top_Å": {"O–H, parting": 1.32, "H–Cl, forming": 1.47, "Mo–O, forming": 2.03}, "reaction_energy_with_the_by_product_in_the_gas_eV": {"r²SCAN+rVV10": -0.38, "rev-vdW-DF2": -0.28, "optB88-vdW": -0.53, "HSE06-D3(BJ)": -0.58, "spread": "0.30 eV (79%)"}, "desorption_barrier_of_the_by_product_eV": "The products lie under 0.1 eV higher apart than where the path ended, which may be a strained state.", "vibrations": "calculated and from the clean face and estimated", "log10_prefactor_per_second_at_400_C": 13.2}, "other_reactions": [{"equation": "O–[C₅H₁₀F₃Si]* + MoCl₅ → O–MoCl₄* + [C₅H₁₀F₃Si]Cl, where the inhibitor's group is in square brackets", "r²SCAN+rVV10": {"reaction_energy_with_the_by_product_in_the_gas_eV": 0.1}}]}}, "comparison": {"about": "These are calculated steps on ideal slabs, and no forecast of whether or where a film grows, even where the methods agree. A rule that we built on such steps called 22 of 50 published cases of selective deposition rightly (44%), where always saying “no selectivity” gets 25. What follows comes from the same states as the rates above. The precursor's uptake is how often an empty site gains it for at least a second. Where the bound molecule stays that long, every collision is assumed to count, less any that a calculated saddle before that state turns back. Otherwise it's the collisions times the chance of its likeliest reaction that leaves its central atom there. It has a range where a product can fall back or carry that atom off, or where the whole molecule, if it ignored its neighbours, would fill most sites but leaves within a second, as the further step that uses that state up takes a second or no time. Where r²SCAN+rVV10 has a by-product leave within that second, its calculated exit is the further step, and gives no range. By our own criterion the inhibitor stays where a lone molecule takes the layer's form within 100 s at 100 Pa, and then can't return to the gas within a second. A form that loses an H to a metal, or an acidic one to a bare metallic nitride's N or a metal's adsorbed O (whose hop to the metal is assumed), stays instead unless it's over 0.2 eV uphill in free energy, with that H adsorbed or gone as H₂ at 0.1 Pa, and always where we lack the H's energy. The layer is then taken to be complete, unless heat removes one of its molecules, or takes one over the top of a scission on a metal (other than a β hydrogen's), within a second, which may only thin it, and the precursor then has no rate. Nor has it where a form that wouldn't last crosses such a top, or loses one of two fragments other than H, sooner than it returns to the gas. Otherwise, where no form stays the surface is taken to be clean, though a few molecules may still break there, and where only another form does, whose layer wasn't calculated, the precursor has no rate. A layer is full by our own cut-off on what a further molecule gains, and a missing molecule's site is as it was before the inhibitor came. Further bonds, cross-links and reactions of a molecule's leftover ligands are left out, and only a few sorts of loss were searched. A form that has given off a by-product is assumed not to return, though on a hydroxylated oxide it might, by taking a neighbouring OH's proton.", "the_inhibitor's_fate": {"Mo(110)": {"note": "These leave out a possible way of decomposing, which wasn't searched.", "r²SCAN+rVV10": ["thins or decomposes", "thins or decomposes", "thins or decomposes"], "rev-vdW-DF2": ["thins or decomposes", "thins or decomposes", "thins or decomposes"], "optB88-vdW": ["thins or decomposes", "thins or decomposes", "thins or decomposes"]}, "SiO₂": {"r²SCAN+rVV10": ["stays", "stays", "thins or decomposes"], "rev-vdW-DF2": ["stays", "thins or decomposes", "thins or decomposes"], "optB88-vdW": ["stays", "stays", "thins or decomposes"], "HSE06-D3(BJ)": ["stays", "stays", "thins or decomposes"], "ωB97M-V": ["stays", "stays", "thins or decomposes"]}}, "log10_of_the_precursor's_uptake_on_Mo(110)_over_that_on_SiO₂": {"without the inhibitor": {"r²SCAN+rVV10": [1.0, 1.8, 2.2], "rev-vdW-DF2": [2.0, 2.5, 2.8], "optB88-vdW": [0.0, 0.4, 1.0], "spread": [2.0, 2.1, 1.8]}}, "at_400_C": {"the inhibitor": "By r²SCAN+rVV10, on Mo(110) the inhibitor thins or decomposes, and on SiO₂ it stays. On Mo(110) the layer's form lasts only if the H that it loses is carried off. On Mo(110) heat breaks up a better-held molecule of the layer in very roughly 10^-11 s (C₇H₁₅F₃NSi* → CH₂* + C₆H₁₃F₃NSi*, -0.3 eV), though its fragments may rejoin. What that leaves can differ from the calculated gap. On SiO₂ heat removes a better-held molecule of the layer in about 10^2 s (C₅H₁₀F₃OSi* + H* → C₅H₁₁F₃OSi, +3.0 eV). What that leaves can differ from the calculated gap. On SiO₂ one more molecule would still lower the free energy, by about 0.7 eV, so a real layer may be denser, and may block better. On SiO₂ no rate is given for the layer's loss by H₂. By rev-vdW-DF2, on SiO₂ it thins or decomposes.", "without the inhibitor": "By r²SCAN+rVV10, on Mo(110) the precursor binds by 6.8 eV and stays, and is assumed to be taken up at every collision, which is an upper limit, as any barrier on its way in is left out. On SiO₂ the precursor is taken up by reacting (O–H* + MoCl₅ → O–MoCl₄* + HCl), at about 10^2 s⁻¹. On SiO₂ that reaction may have an easier way than the one that is given, so the rate may be too low. Its calculated uptake is at least tenfold faster on Mo(110) by r²SCAN+rVV10 and rev-vdW-DF2, but within tenfold on the two by optB88-vdW. It's over 1 s⁻¹ on both by all 3 methods."}}, "run_times": {"about": "Measured hours of all the calculations that this pair draws on, most of which other records share. A card is a GPU.", "programs": ["dft", "dft", "PET-MAD-S 1.6.0", "simple-dftd3 1.7"], "r²SCAN+rVV10": {"core_hours": 1643.22}, "rev-vdW-DF2": {"core_hours": 173.3}, "optB88-vdW": {"core_hours": 168.3}, "HSE06-D3(BJ)": {"core_hours": 60.88, "card_hours": 0.07}, "ωB97M-V": {"core_hours": 64.28, "card_hours": 0.02}, "searches, and other runs": {"core_hours": 464.67, "card_hours": 0.17}}}